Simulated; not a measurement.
{"film": "amorphous In–Ga oxide (In:Ga = 1:1)", "defect": "one H in an oxygen vacancy", "method": "Plane-wave PAW DFT in VASP 6.6.1, with the potentials In_d, Ga_d_GW, Zn, O and H, at 450 eV, in a periodic amorphous cell of about 72 metal atoms, made self-consistent at the one k-point (¼, ¼, ¼). Each run begins with a rough one in PBEsol, which in a charged cell gives a BRMIX warning, as it starts from neutral atoms. Every run is a single point at a structure that r²SCAN relaxed in our DFT code, in a cell that a learned potential had quenched. A defect's structure is a minimum from a search about one site. It needn't be the lowest there, nor its charge the stable one. The cell has one defect for about 100 O, and a uniform background cancels any charge. Its O are matched to the perfect film's by the least movement, which also names any vacant site, and a distance from the defect is from the nearest of that site and its H. r²SCAN and LAK are meta-GGAs, and HSE06 is a screened hybrid. A shift is a core electron's binding energy, as XPS sees it, less its element's mean in the perfect cell. An initial-state shift has no hole, and is that of the depth of r²SCAN's 1s level, for the metals too. A shift with the hole comes from the cost in total energy of taking an electron from one atom's O 1s, In 3d, Ga 2p or Zn 2p shell and out of the cell, while the valence electrons relax, without spin, and the atoms and the other core electrons are held. That cost less the 1s level's depth is set against its mean over eight O, or two atoms of that metal, drawn at random from the perfect cell, and the difference is added to the initial-state shift. A defect's cell is aligned with the perfect one on the levels of the half of the atoms that lie furthest from the defect. The atoms described are any hydroxyl's O, the nearest metal to any H on metal and, where electrons are trapped, the nearby metal or pair of metals whose spheres gain most s electrons in r²SCAN. Beside an H, those must also match the metals that hold the electrons in our DFT code. If that leaves no O or no metal, the most changed one is added, which is that within 4 Å whose 1s level the defect moves most, up or down. In, Ga and Zn count as bonded to O within 2.65, 2.35 and 2.5 Å, and to H within 2.45, 2.2 and 2.25, and H to O within 1.3.", "film's_making": "The film is modelled by 8 cubic, periodic and stoichiometric cells of 180 atoms, with no surface and no hydrogen of their own. A learned potential cooled each from a melt, at 10 K/ps from 1,900 to 700 K, at no pressure. r²SCAN relaxed the cells to zero pressure, though a cube keeps a shear stress of about 1 GPa, and aged them: it put a vacancy (neutral, and +2) or a proton at each O, or a hydride beside each metal atom, relaxed, undid that and relaxed again, and kept any form that was over 0.04 eV lower with no O–O or metal–metal bond. A wider search can still find lower ones. A sputtered or ALD film isn't made so, and its structure may differ.", "known_errors": "An initial-state shift can have the wrong sign beside a defect: in our first 450 or so defects, r²SCAN's hole added 0.4 to 1.0 eV at a hydroxyl, and took 0.3 to 1.0 eV from a metal with trapped electrons, 0.2 ± 0.1 from a hydride's metal and 0.1 ± 0.2 from an O beside a vacancy. Beside a charged defect that was alone, with no free carriers, the shifts would be roughly 0.2 eV higher for each positive charge and lower for each negative one, which can be 100% of them, and that isn't added. The few drawn atoms leave the zero of the shifts with a hole unsure by about 0.04 eV, or 8% of a shift of 0.5 eV. In five defects' cells, a cutoff of 600 eV or four k-points moved r²SCAN's shifts by at most 0.01 eV, or 2% of their mean size. Between gases, such shifts were within about 5% of those of PySCF with all electrons, though each metal had only two or three gases. No larger cell was tried, and no second code has repeated a film.", "lab_check": "Against hydroxyls' measured O 1s shifts in eight crystalline hydroxides and oxyhydroxides, r²SCAN's were 14% (0.16 eV) off on average, mostly too small, which passes our bar of 25%. LAK's and HSE06's were 12% off. In amorphous InGaZnO₄, ZnGa₂O₄ and ZnAl₂O₄, seven separations of O 1s from a metal's line, less the same in that metal's own oxide, were 92% (0.23 eV) off in r²SCAN, which misses that bar, though the sources themselves scatter by 0.1 to 0.3 eV. The shifts of metal–metal bonds in GaSe and InSe had the right sign and were 33% too small, but are too few for a test. No shift at a vacancy or a hydride was checked.", "series": "XPS shifts: single H atoms in oxygen vacancies in amorphous In–Ga oxide (In:Ga = 1:1)", "cell": {"name": "cell 4, site 91", "atoms_with_no_defect": "In36 Ga36 O108", "side_Å": 13.31, "film's_density_g/cm³": 6.02}, "charge": "−1", "hydrogen_is": "H on metal", "metals_about_the_vacant_site_in_the_perfect_film": "In3Ga", "atoms_within_4_Å_of_the_defect_or_described_below,_by_their_numbers_in_this_cell,_xyz_in_Å": "the vacant site: 0.33 -0.69 0.53; H 179: 0.00 0.00 0.00; Ga 52: 1.12 0.54 -0.98; In 15: 0.83 -2.62 0.45; In 21: -1.47 0.26 1.35; In 17: 1.28 -0.87 2.72; O 96: -1.95 1.40 -0.74; O 168: 0.36 0.21 -2.60; O 128: 2.17 0.87 1.63; O 118: -0.59 2.18 1.54; Ga 69: -1.45 0.46 -2.28; O 169: 1.06 2.39 -0.85; O 164: 2.77 -0.19 -0.89; O 165: -0.78 -0.26 3.38; O 80: -2.65 -1.38 0.94; O 102: -2.12 -1.23 -1.90; O 104: 0.32 -2.91 -1.66; Ga 60: 3.53 -0.23 0.81; O 115: 1.20 -3.02 2.67; Ga 42: -1.14 3.17 -0.13; O 136: -0.70 -3.92 1.04; O 157: 3.38 -1.53 2.13; In 12: 1.70 2.88 1.16; Ga 54: -2.22 -3.00 1.61; O 85: 2.51 -3.66 -0.41; Ga 48: -1.07 -2.49 -2.74", "about_this_form": ["In r²SCAN this form's highest filled level lies over the conduction edge or within 0.3 eV of it, so in a larger cell the band may take its electrons.", "Its H is bonded as at charge +1, and metals nearby trap the two further electrons. Except in Ga-rich films with no In, such forms nearly always lie over their site's form at +1 in HSE06, even with the Fermi level at the conduction edge."], "atoms": [{"line": "O 1s of atom 115", "is": "the most changed O within 4 Å", "neighbours_(and_how_many_O_each_metal_has)": "In at 2.02 Å (6 O), In at 2.15 Å (7 O), In at 2.16 Å (5 O), In at 2.30 Å (4 O)", "from_the_defect_Å": 3.28, "in_the_perfect_film": "In at 2.09 Å (7 O), In at 2.15 Å (6 O), In at 2.15 Å (5 O), In at 2.27 Å (7 O)", "moved_from_there_Å": 0.35, "initial-state_shift_in_r²SCAN_eV": -0.28, "of_which_the_change_from_the_perfect_film_eV": -0.45, "shift_with_the_hole_eV": {"r²SCAN": -0.74, "LAK": -0.81, "HSE06": -0.8}}, {"line": "Ga 2p of atom 52", "is": "the nearest metal to an H on metal", "neighbours": "O at 1.81, 1.82 and 1.86 Å; H at 1.58 Å; nearest metal Ga at 2.88 Å", "from_the_defect_Å": 1.58, "in_the_perfect_film": "O at 1.81, 1.81, 1.88 and 1.90 Å; nearest metal Ga at 2.94 Å", "moved_from_there_Å": 0.23, "initial-state_shift_in_r²SCAN_eV": 0.16, "of_which_the_change_from_the_perfect_film_eV": -0.12, "shift_with_the_hole_eV": {"r²SCAN": -0.2, "LAK": -0.22, "HSE06": -0.26}}, {"line": "In 3d of atom 15", "is": "a metal with a share of the trapped electrons", "neighbours": "O at 2.10, 2.15, 2.19 and 2.30 Å; nearest metal In at 2.91 Å", "from_the_defect_Å": 2.0, "in_the_perfect_film": "O at 2.04, 2.09, 2.11, 2.15 and 2.16 Å; nearest metal Ga at 2.99 Å", "moved_from_there_Å": 0.27, "s_electrons_gained_in_r²SCAN": 0.15, "initial-state_shift_in_r²SCAN_eV": -0.1, "of_which_the_change_from_the_perfect_film_eV": -0.19, "shift_with_the_hole_eV": {"r²SCAN": -1.03, "LAK": -1.06, "HSE06": -1.15}}, {"line": "In 3d of atom 17", "is": "a metal with a share of the trapped electrons", "neighbours": "O at 2.11, 2.16, 2.24, 2.25 and 2.28 Å; nearest metal In at 2.91 Å", "from_the_defect_Å": 2.39, "in_the_perfect_film": "O at 2.11, 2.15, 2.16, 2.18, 2.26 and 2.39 Å; nearest metal Ga at 3.02 Å", "moved_from_there_Å": 0.17, "s_electrons_gained_in_r²SCAN": 0.07, "initial-state_shift_in_r²SCAN_eV": 0.06, "of_which_the_change_from_the_perfect_film_eV": -0.14, "shift_with_the_hole_eV": {"r²SCAN": -0.57, "LAK": -0.6, "HSE06": -0.67}}], "other_atoms_within_4_Å": {"columns": "the atom (and its neighbours), its distance from the defect in Å, its initial-state shift in r²SCAN, and the change in that from the perfect film, in eV", "rows": ["In 21 (5 O and 1 H, was 6 O) 2.02 0.54 0.36", "O 96 (In2Ga2) 2.51 0.49 -0.14", "O 168 (InGa2) 2.64 -0.10 -0.08", "O 128 (In2Ga) 2.65 -0.23 -0.05", "O 118 (In2Ga2) 2.73 0.29 0.15", "Ga 69 (4 O) 2.75 0.21 0.01", "O 169 (InGa2, was InGa3) 2.75 0.41 -0.17", "O 164 (InGa2) 2.87 0.39 0.03", "O 165 (In4) 3.09 0.22 0.05", "O 80 (In2Ga) 3.09 0.53 0.15", "O 102 (InGa2) 3.10 0.23 -0.02", "O 104 (InGa2) 3.12 -0.19 -0.20", "Ga 60 (5 O) 3.24 0.16 -0.06", "Ga 42 (5 O, was 6 O) 3.37 0.17 0.04", "O 136 (In2Ga2) 3.43 -0.42 -0.21", "O 157 (In2Ga2) 3.54 0.01 -0.17", "In 12 (6 O) 3.54 0.03 0.09", "Ga 54 (4 O) 3.60 0.05 -0.07", "O 85 (InGa2) 3.80 -0.05 -0.25", "Ga 48 (4 O) 3.86 -0.27 -0.03"]}, "initial-state_shifts_in_r²SCAN_of_the_cell's_107_O": {"mean_change_from_the_perfect_film_of_the_14_within_4_Å_eV": -0.1, "greatest_eV": {"here": 0.91, "at_the_same_sites_in_the_perfect_film": 0.99}, "number_over_+0.8_eV": {"here": 1, "at_the_same_sites_in_the_perfect_film": 1}}, "rough_addition_to_the_shifts_beside_the_defect_if_it_were_alone,_with_no_background_or_free_carriers,_as_a_point_charge_in_the_film's_calculated_static_permittivity_eV": -0.2, "mean_seconds_for_one_hole_on_16_vCPUs,_with_the_last_two_starting_from_r²SCAN's_orbitals": {"the start in PBEsol": 378, "r²SCAN": 484, "LAK": 595, "HSE06": 3570}, "run_times": ["r²SCAN ground state, with core levels and field gradients, in VASP, 2 runs (180 atoms): 800 to 836 s each on 16 vCPUs (AMD EPYC).", "single points with a core hole in r²SCAN, then LAK, then HSE06, in VASP, 4 runs (180 atoms): 3,881 to 5,778 s each on 16 vCPUs (AMD EPYC).", "LAK ground state, with core levels and field gradients, in VASP (180 atoms): 670 s on 16 vCPUs (AMD EPYC).", "HSE06 ground state, with core levels and field gradients, in VASP (180 atoms): 4,111 s on 16 vCPUs (AMD EPYC)."]}